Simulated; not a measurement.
{"formula": "TaPdAu", "space_group": "Imm2", "property": "Mössbauer parameters", "of": {"nucleus": "197Au"}, "method": {"name": "r²SCAN", "program": "dft", "known_error": "Those of linear gold(I) were 11 to 38% too small, and those of square-planar gold(III) up to 1.9 mm/s off, most of all where the measured one is near zero."}, "notes": ["Spin–orbit coupling is left out, which can move the gradients at and beside Ta and Au. In our tests it moved some heavy elements' by next to nothing, and Bi's in Bi₂Se₃ by over half.", "The line was fitted to shifts from −1.47 to +2.45 mm/s, so one outside that range may be further off."], "values": {"sites": {"Au": {"isomer_shift_mm_per_s": null, "quadrupole_splitting_mm_per_s": 0.63, "Vzz_1e21_V_per_m2": 5.86, "asymmetry": 0.26, "Vzz_axis": "along a (towards a neighbouring Au)"}}}, "structure": {"cell": {"a": 2.906, "b": 3.963, "c": 8.473}, "sites": [["Ta", "2a", 0, 0, 0], ["Pd", "2a", 0, 0, 0.3367], ["Au", "2a", 0, 0, 0.6678]], "relaxed_in": "r²SCAN", "starting_structure": "a calculated one from the Alexandria database"}, "ground_state": {"method": "r²SCAN", "program": "dft", "energy_above_hull_meV_per_atom": 0, "magnetic_order": "none"}, "notes_on_the_results": {"notes": ["The parameters are for atoms at rest. Velocities are for the γ ray of 77.3 keV. The splitting has the sign of eQVzz, for the ground level's tabulated quadrupole moment Q of +547 mb (Stone, IAEA, INDC(NDS)-0833, 2021).", "At Au the isomer shift comes out as +3.70 mm/s.", "By Löwdin's projections in the DFT code, Au's d orbitals hold 9.52 electrons, and dxy + dx²−y² − (dxz + dyz)/2 − dz² is −0.08, with z along the axis of Vzz. These counts move charge from anions to cations, so they compare only between sites with like neighbours, and to about 0.03 electron. A positive imbalance makes Vzz more positive, but uneven p orbitals, which aren't counted, often outweigh it.", "The isomer shift is against a source in Pt, from the density at the nucleus by a straight line that is fitted to the measured shifts of 12 sites. It misses those by nearly a fifth of their range, so the shift isn't given as a value."]}, "run_times": {"this_property": ["r²SCAN single point with electric field gradients (3 atoms, 19,773 k-points): 4.7 min on 4 vCPUs (Intel Xeon).", "r²SCAN single point with electric field gradients on a coarser k-mesh as a check (3 atoms, 8,232 k-points): 2.5 min on 4 vCPUs (Intel Xeon).", "r²SCAN single point (3 atoms, 4,608 k-points): 33 s on 4 vCPUs (AMD EPYC).", "Together these used 31 vCPU-minutes."]}}